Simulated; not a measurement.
{"formula": "Ca2(Se2O5)(SeO3)", "space_group": "P-1", "property": "point defect", "of": {"defect": "F on O's site", "site": ["O", "2i", 0.2486, 0.0731, 0.9628]}, "method": {"name": "DD-RSH-CAM supercell at one k-point, with the atoms held where r²SCAN left them after a search in PBEsol, and corrected for its size", "program": "VASP 6.6.1, with our DFT code for the band gap and the permittivities, and pydefect 0.10.1 for the correction", "known_error": "Seventeen donors' levels were 0.19 eV from measured ones on average, but the six deeper than 0.1 eV were 0.4 off and the worst 1.7."}, "notes": ["Only the nearest neighbours are listed, so longer bonds may be left out.", "The remaining notes are on the crystal's structure and ground state.", "The gap in r²SCAN is typically 20 to 30% too narrow, by our tests."], "caution": "Some of these results are doubtful; see the notes after them.", "structure": {"cell": {"a": 5.521, "b": 8.255, "c": 8.725, "alpha": 92.8, "beta": 95.91, "gamma": 97.33}, "sites": [["Ca", "2i", 0.2079, 0.3392, 0.0381], ["Ca", "2i", 0.258, 0.5442, 0.6525], ["Se", "2i", 0.225, 0.1774, 0.4207], ["Se", "2i", 0.2734, 0.9435, 0.8177], ["Se", "2i", 0.3242, 0.6899, 0.2396], ["O", "2i", 0.0054, 0.0222, 0.3112], ["O", "2i", 0.0484, 0.3147, 0.4782], ["O", "2i", 0.0484, 0.5733, 0.1788], ["O", "2i", 0.1819, 0.7547, 0.8702], ["O", "2i", 0.2486, 0.0731, 0.9628], ["O", "2i", 0.3674, 0.2668, 0.2798], ["O", "2i", 0.4114, 0.6267, 0.4159], ["O", "2i", 0.4903, 0.4178, 0.86]], "relaxed_in": "r²SCAN", "starting_structure": "a calculated one from the Materials Project"}, "values": {"host_band_gap_eV": 6.7, "stable_charges": [1, 0, -1], "transition_levels": [{"charges": "+1/0", "above_valence_band_eV": 3.68, "below_conduction_band_eV": 3.02}, {"charges": "0/-1", "above_valence_band_eV": 3.91, "below_conduction_band_eV": 2.79}]}, "ground_state": {"method": "r²SCAN", "program": "our DFT code", "energy_above_hull_meV_per_atom": 0, "magnetic_order": "none"}, "notes_on_the_results": {"notes": ["Charges from +1 to −1 were calculated, in a supercell of 78 atoms whose images lie 10.5 Å apart. There, at one mean-value k-point, away from Γ, VASP relaxed twelve defect structures with PBEsol, and then, with r²SCAN, the best at each charge that the defect held. A relaxation stops, often at its first step in the second functional, once it is predicted to gain under 4 meV more in the first or 8 meV in the second, and that gain is counted. One that runs out of steps may have up to 50 meV left. The size correction (after Kumagai and Oba) uses a static permittivity of 6.0 to 11.7 by axis. Of three sites it is on the one that is lowest at a charge of +1, by 0.24 and 0.36 eV in PBEsol. Its other charges were started only there, and on another site its levels may differ. Of the eight sites that O has, only three were calculated.", "VASP then ran DD-RSH-CAM on three of the defect's structures and on the perfect cell, with the atoms held. Those are the states that were stable in r²SCAN or might become so, and the hybrid hasn't tested any other charge. The valence-band top is the perfect cell's highest level, moved by r²SCAN's step from its k-point to the true top, and the gap of 6.7 eV is DD-RSH-CAM's by our DFT code. DD-RSH-CAM's share of exact exchange falls from 100% at short range to 31% at long range, which is the inverse of the crystal's electronic permittivity, and is half way between at 0.4 Å.", "As the Fermi level rises through the gap, the defect's charge goes from +1 to 0, then −1. (+1/0) lies 3.68 eV above the valence-band top and 3.02 eV below the conduction-band bottom. (0/−1) lies 3.91 eV above the valence-band top and 2.79 eV below the conduction-band bottom.", "Counting from the valence-band top, the study from r²SCAN's energies, in HSE06's gap of 4.9 eV, has (+1/0) at 2.57 eV; (0/−1) at 2.83 eV. That puts (+1/0) 2.35 eV and (0/−1) 2.09 eV below HSE06's conduction-band bottom.", "At a charge of +1, it has 1 Se at 1.87 Å and 1 Ca at 2.35 Å, where O had 1 Se at 1.65 Å and 1 Ca at 2.31 Å. At a charge of 0, with one unpaired electron and 60% of the atoms' spin on one Se, it has 1 Ca at 2.21 Å and 2 Se at 2.27 to 2.54 Å, where O had 1 Se at 1.65 Å and 1 Ca at 2.31 Å, and lies 0.7 Å off the site. At a charge of −1, it has 1 Se at 2.05 Å and 1 Ca at 2.23 Å, where O had 1 Se at 1.65 Å and 1 Ca at 2.31 Å (of which 1 Se is now 2.91 Å away), and lies 0.9 Å off the site, and one Se atom has moved 0.7 Å away from the defect's site.", "At a charge of +1, DD-RSH-CAM leaves a force of 1.4 eV/Å, net of any in the perfect cell, on an atom, so that state might gain up to some tenths of an eV by relaxing.", "The charge 0 is stable by only 0.11 eV, which is within this method's error, so it may not be stable at all. In our tests on nine oxides of Zn, Cd or main-group metals, DD-RSH-CAM's gap was always wider than the measured one, by 0.7 eV on average. So this gap may be too wide, and levels may lie nearer one edge or both than is given."]}, "run_times": {"this_property": ["Our DFT code, r²SCAN DFPT permittivity and Born charges with their ground state (26 atoms, 24 k-points, further k-points of its own for the field's response): 26 s on 16 vCPUs (AMD EPYC).", "Our DFT code, RPA@r²SCAN dielectric matrix at one q-point with its ground state (26 atoms, 2 k-points, 1,633 empty bands, 150 eV screening cutoff): 67 s on 16 vCPUs (AMD EPYC).", "Our DFT code, DD-RSH-CAM single point (26 atoms, 18 k-points): 3.1 min on 16 vCPUs (AMD EPYC).", "Our DFT code, DD-RSH-CAM's screened stand-in single point with band energies (26 atoms, 18 k-points, bands at 2 k-points): 3.6 min on 16 vCPUs (AMD EPYC).", "Our DFT code, r²SCAN single point (26 atoms, 24 k-points): 18 s on 4 vCPUs (AMD EPYC).", "Our DFT code, HSE06 single point with band energies (26 atoms, 18 k-points, bands at 2 k-points): 3.3 min on 16 vCPUs (AMD EPYC).", "Our DFT code, r²SCAN single point with band energies (26 atoms, 64 k-points, bands at 4 k-points): 13 s on 16 vCPUs (AMD EPYC).", "Our DFT code, r²SCAN DFPT Γ-point phonons, permittivity and Born charges with their ground state (26 atoms, 24 k-points, further k-points of its own for the field's response): 90 s on 16 vCPUs (AMD EPYC).", "pydefect, finite-size charge corrections, 13 runs: 2 to 3 s each on 4 vCPUs (AMD EPYC), summing to 28 s.", "Its runs, timed or not, include those on the perfect crystal, and the semilocal search for the defect's structures."]}}